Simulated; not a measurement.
{"step": "SiH* → H* + Si*", "face": "W(110)", "about": "Part of a network of reactions for the thermal atomic layer deposition of W on itself. The slab was cut from the crystal at rev-vdW-DF2's lattice (a = 3.172 Å), and is 6.7 Å thick, with its lowest 50% of atoms held. In rev-vdW-DF2's tests of this slab with Cl, CO and an adatom, a finer k-mesh than the energies' moved an energy of adsorption by up to 0.04 eV (2.1%), a wider cell (where the site was the same) by 0.010 eV (0.5%), and more held layers by 0.02 eV (0.8%), where the percentages are of those energies' mean size.", "method": "Plane-wave PAW DFT in our DFT code. rev-vdW-DF2 made the structures and vibrations, from starts that learned potentials proposed, and r²SCAN+rVV10, optB88-vdW and RPBE are single points on those structures. optB88-vdW is close kin to rev-vdW-DF2, so their agreement shows little, and RPBE has no dispersion, so it binds large fragments too weakly. A star marks what is adsorbed. Each fragment is alone in its cell on a clean face, where a film that grows is crowded and rough. Energies are electronic, with no zero-point energy unless they say so. The slab is W64, with its lowest 32 atoms held, in a cell of 1.14 nm² by 22.5 Å, with a dipole correction. Its k-mesh is 3×3 for structures and 3×3 for energies, which are extrapolated from a Gaussian smearing of 0.2 eV. Each energy had a search for lower electronic states. rev-vdW-DF2's also tested for a magnet, and the other methods have spin only where it found one. Wavenumbers are with the slab held still, so by the reduced mass the stretch of a bond to one of its atoms is too low, by up to about half where that atom is much the lighter. Reactants and products are each at their lowest found, and apart, from runs that aren't among those timed here. Atoms count as bonded within 1.22 times the sum of their covalent radii plus 0.1 Å, and hollows of different stacking aren't told apart.", "search": "The learned potential PET-MAD began 18 scans and 40 guesses with the bonds half made, and refined the lowest, which it also tried at 24 other places. Another learned potential climbed from 32 copies of the lowest tops. DFT tried 2 of the lowest paths, and a lower one may exist. Moves between sites and conformers are taken to be faster than the step. One calculator jumped between all these structures, which is the likely cause of any warning on its trajectory's energy.", "known_errors": ["Against 15 barriers of small molecules on Ru, Rh, Ir and NiAl, derived from measurements (three are those of functionals that match molecular beams, one of them RPBE), the mean absolute error was 0.41 eV (46% of the mean size) in rev-vdW-DF2, 0.50 (55%) in r²SCAN+rVV10, 0.35 (39%) in optB88-vdW and 0.16 (18%) in RPBE. On average rev-vdW-DF2 put the 7 from the gas 0.56 eV (77%) too low, the 5 splittings on the surface 0.29 eV (31%) too low and the 3 recombinations 0.28 eV (22%) too high. In rev-vdW-DF2, 29 differences between them of over 0.2 eV (0.87 on average) were 58% off, and 86% had the right sign. So rev-vdW-DF2 missed our pass mark (0.2 eV and 25%, with differences under 50% off and 85% right in sign). RPBE met it. Trends between faces are barely tested. No measured case had a halogen, a precursor or a large ligand, or was on Mo or a silicide.", "A random 162 steps were searched again on PET-MAD alone, about three times as hard and from another seed. In rev-vdW-DF2 its top was over 0.1 eV lower (about 14% of a typical barrier) in 24, and that much higher in 11. Only 10 of the lower ones were converged saddles that lead to the products, and those were at most 0.5 eV lower.", "As a test of the program alone, VASP made r²SCAN+rVV10 single points on the same structures for 1099 steps of smaller fragments without spin. Its barriers differed from our DFT code's by a mean 0.004 eV (0.6% of their mean size), and by at most 0.03."], "outcome": "The top is a saddle that was converged on DFT's forces, with a negative curvature along its mode. DFT relaxations from its two sides gave the structures before and after it. Those could stop at 0.05 eV/Å, so either may be a shelf and no true minimum. The saddle's mode hardly changes the reacting Si–H distance, so it's mainly another motion, such as a turn, a slide or an approach to the slab.", "top_above_the_reactants_eV": {"rev-vdW-DF2": 0.31, "r²SCAN+rVV10": 0.36, "optB88-vdW": 0.35, "RPBE": 0.38, "range": "0.07 eV, 20% of their mean size (0.05 eV without RPBE)"}, "reaction_energy_eV": {"rev-vdW-DF2": -0.34, "r²SCAN+rVV10": -0.41, "optB88-vdW": -0.3, "RPBE": -0.27, "range": "0.14 eV, 42% of their mean size (0.11 eV without RPBE)", "signs": "agree"}, "rates": {"about": "By transition-state theory, at kT/h over the highest in free energy of the top and the two sides, with no tunnelling, diffusion or count of equivalent paths. Where two fragments meet, a constant is per site, and is to be multiplied by both coverages. The adsorbate's atoms vibrate harmonically on a rigid slab, with imaginary modes and those under 50 cm⁻¹ raised to that, which understates the entropy of what is loosely bound.", "°C": [200, 300, 400], "forward": {"rev-vdW-DF2_zero_point_change_to_the_top_eV": -0.06, "rev-vdW-DF2_prefactor_over_the_top_at_300_°C_per_s": "8.2e+12", "log10_rate_constant_per_s": {"rev-vdW-DF2": [10.2, 10.7, 11.1], "r²SCAN+rVV10": [9.7, 10.3, 10.7], "optB88-vdW": [9.8, 10.4, 10.8], "RPBE": [9.4, 10.1, 10.5], "range": [0.8, 0.6, 0.6], "range_without_RPBE": [0.5, 0.4, 0.4]}}, "backward": {"rev-vdW-DF2_zero_point_change_to_the_top_eV": -0.04, "rev-vdW-DF2_prefactor_over_the_top_at_300_°C_per_s": "1.2e+13", "log10_rate_constant_per_s": {"rev-vdW-DF2": [6.5, 7.7, 8.6], "r²SCAN+rVV10": [5.3, 6.7, 7.7], "optB88-vdW": [6.6, 7.8, 8.6], "RPBE": [6.6, 7.7, 8.6], "range": [1.3, 1.1, 0.9], "range_without_RPBE": [1.3, 1.1, 0.9]}}}, "in_rev-vdW-DF2": {"apart": {"SiH*": "Si to 4 W", "H*": "H to 3 W", "Si*": "Si to 4 W"}, "along_the_path": {"before": {"eV_against_the_top_on_the_structures_mesh": 0.0, "parting_Si1–H2_Å": 1.69, "bonded": "Si to 4 W; H to 1 W"}, "top": {"eV_against_the_top_on_the_structures_mesh": 0.0, "parting_Si1–H2_Å": 1.75, "bonded": "Si to 4 W; H to 1 W"}, "after": {"eV_against_the_top_on_the_structures_mesh": -0.38, "parting_Si1–H2_Å": 2.64, "bonded": "Si to 4 W; H to 3 W"}}, "at_the_top": {"bonds_to_the_slab_Å": {"Si1–W(s)": [2.49, 2.54, 2.71, 3.11], "H2–W(s)": [1.88]}, "own_bonds_Å": {"Si1–H2": 1.75}, "bader_charge_e": -0.43, "bader_charges_e": {"Si1": 0.06, "H2": -0.49}, "work_function_eV": {"clean": 5.02, "with_it": 4.99}, "d_band_centre_of_the_bonded_atoms_when_clean_eV": 0.0, "largest_move_of_a_slab_atom_Å": 0.07, "wavenumbers_cm-1": "227i 136 234 293 782 1379", "structure_Å": "Si1 0.00 0.00 1.90; H2 0.03 1.74 1.73; W(s) -1.13 -1.16 0.01; W(s) -2.01 1.46 0.03; W(s) 1.66 -1.10 0.06; W(s) 0.79 1.52 0.03"}}, "run_times": ["a search for a fragment's poses with the learned potential PET-MAD (66 atoms): 103 s on 16 vCPUs (Intel Xeon).", "a search for a step's saddles with the learned potential PET-MAD (66 atoms): 542 s on 16 vCPUs (Intel Xeon).", "rev-vdW-DF2 search for a saddle and its ends in our DFT code, with the learned potential PET-MAD choosing the steps (66 atoms): 716 s on 16 vCPUs (AMD EPYC).", "rev-vdW-DF2 relaxation of a slab in our DFT code (64 atoms): 78 s on 16 vCPUs (Intel Xeon).", "rev-vdW-DF2 single point on a slab in our DFT code, with a search for lower electronic states, 3 runs (64 to 66 atoms): 35 to 686 s each on 16 vCPUs (AMD EPYC, Intel Xeon).", "r²SCAN+rVV10 single point on a slab in our DFT code, with a search for lower electronic states, 2 runs (64 to 66 atoms): 196 to 250 s each on 16 vCPUs (Intel Xeon).", "optB88-vdW single point on a slab in our DFT code, with a search for lower electronic states, 2 runs (64 to 66 atoms): 42 to 75 s each on 16 vCPUs (AMD EPYC).", "RPBE single point on a slab in our DFT code, with a search for lower electronic states, 2 runs (64 to 66 atoms): 36 to 41 s each on 16 vCPUs (AMD EPYC).", "searches for saddles and their ends with a learned potential, and not DFT (66 atoms): 10 s on one shared H100.", "rev-vdW-DF2 force constants of an adsorbate by finite differences in our DFT code (66 atoms): 512 s on 16 vCPUs (Intel Xeon)."]}